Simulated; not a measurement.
{"defect": "a dangling bond on N, backed by three Ga", "passivant": "F", "place": "1.0 Å into the GaN from interface 2, the N face, (000-1), of GaN under Si₃N₄", "stack": "Si₃N₄ on the polar faces of GaN", "series": ["one dangling bond's passivants (at H162, a dangling bond on N, backed by three Ga) in a stack of Si₃N₄ on the polar faces of GaN, by the passivant", "F on the dangling bonds in a stack of Si₃N₄ on the polar faces of GaN", "F, at the dangling bond that H162 leaves in a stack of Si₃N₄ on the polar faces of Al₀.₂₅Ga₀.₇₅N, and in stacks of the same bonding, by the channel's share of Al"], "model": "The clean cell has 292 atoms and is 11.5 × 11.5 Å in the plane. It repeats 12 Å of GaN and 11 Å of amorphous Si₃N₄, with no vacuum. In the plane the GaN has r²SCAN's lattice constant (a = 3.184 Å). The film is one small network of about 3.0 g/cm³, which stands in for the glass. 10% of its atoms are H, which its band edges and permittivity leave out. Interface 1 has 13 Ga–N bonds to the film. Interface 2 has seven N–Si bonds to the film, with three threefold N atoms left unbonded to it. Both faces' bonding was chosen by counting electrons, to fill every bond and to offset the crystal's polarisation. In r²SCAN the highest filled level, which lies mostly on N in the film, is 0.4 eV over the channel's valence edge. The cell has one twofold N atom, five fourfold N atoms and one fivefold Si atom. The cell is one of 48 networks that were annealed by switching bonds under a model of springs, with 21 H atoms on chosen sorts of site. The learned potential PET-MAD relaxed the lowest, and r²SCAN chose among eight for a low energy, a clean gap, a small field in the channel and a usual density. The cell was aged until 47 anneals and pushes with PET-MAD proposed nothing that r²SCAN put 0.01 eV lower. r²SCAN then relaxed its atoms and its period. A real interface has many local structures, and this is only one.", "method": "Plane-wave PAW DFT in our DFT code, with waves that fade out about a cutoff of 510 eV and end at 561, the one k-point (¼, ¼, ¼) and 0.01 eV of Gaussian smearing. The meta-GGA r²SCAN and the screened hybrid HSE06 each relaxed all the atoms, at a fixed lattice. The learned potential PET-MAD, which knows no charge, relaxed 11 starts of the bare defect and 40 with the passivant, and proposed their forms. Rough neutral single points, and then the relaxed states' orbitals, suggested which charges could be stable with the Fermi level between about 0.0 and 4.7 eV on HSE06's scale below. No charge past ±4 was tried, nor past ±2 in a cell that differs from the clean one only by an O atom or an added H. r²SCAN relaxed the likeliest forms, and any that were built by rule, with the charge +1, 0 or −1 when bare and 0, −1 or −2 with the passivant. In each charge that the passivated one held, it also relaxed any new form among the lowest two that another learned potential found from those forms and 32 or more distortions. For the passivated defect that search had two rounds, whose starts and forms are counted together, repeats included. The second had more and other distortions, and handed up to twice as many forms to r²SCAN. HSE06 relaxed the lowest of them, and further starts. Each charge's lowest state was then solved again with a free spin and a search for lower electronic states. A charge counts only if it stays at the defect, and its periodic images are removed by this study's own solution of Komsa and Pasquarello's model for layered dielectrics. The single points are only of the charges that HSE06 holds. So small a cell can't show a shallow level. A layer's band edges are calculated apart, in the same functional on a k-mesh, and lined up by the potential at its inner atoms. They are the bulk material's, and lack a thin layer's confinement, though a monolayer's are those of the lone sheet. A crystal's have r²SCAN's shift from spin–orbit coupling, which nothing else has, and a glass's lie in the tails of its bands. No energy has vibrations or temperature.", "known_errors": "Against 10 measured activation energies of H₂'s reaction with dangling bonds and of the H's loss, with zero-point terms, HSE06 was 0.35 eV off on average (16% of their size). That missed our marks, but beat predicting no change between like cases. The others' mean misses were: HISS 0.36 eV (17%), r²SCAN 0.39 eV (18%). At the Si and Ge of a channel, its barriers counted from H₂ in the gas were on average 0.33 eV too low (21%), and its energies to free an H atom 0.48 eV too high (18%). Some of the measured barriers count from H₂ dissolved in the oxide, which could move that first error by 0.1 eV (6%) either way. Those are all in Si, SiGe, SiC or SiO₂, and no other material's, passivant's or step's energy was checked. r²SCAN's anharmonic X–H stretches were on average 2.6% from 12 measured ones, some of them on free surfaces. That failed our check, as it did no better between like cases than predicting no change. Against 10 measured levels of dangling bonds at Si and SiC under SiO₂, HSE06 was 0.58 eV off on average (28% of the gap). That failed our check, as it did no better between like cases than predicting no change. On Si its +1/0 levels were on average 0.31 eV too low (28%), and its 0/−1 levels 0.13 eV too high (12%). On SiC those of a C adatom over a second-layer C, which may not be the measured centre, were 2.01 eV too high (62%). On the hollow site, which was tried afterwards, its +1/0 level was 0.43 eV too low (13%), and its 0/−1 level 0.92 eV too high (28%). Against 46 measured levels of main-group defects in bulk crystals, placed in the middle of such stacks' channels, HSE06 gave a value for 43, and was 0.13 eV off on average (7% of the gap). That missed our marks, but beat predicting no change between like cases. Against 24 measured levels of transition metals placed likewise, HSE06 was 0.18 eV off on average (13% of the gap). That passed our check. Against 9 measured levels in insulators, which are less surely assigned, HSE06 gave a value for 7, and was 0.54 eV off on average (8% of the insulator's calculated gap), mostly too low. That missed our marks, but beat predicting no change between like cases. Against 36 measured valence offsets at insulators, HSE06 was 0.73 eV off on average (36% of their size), mostly too low. That missed our marks, but beat predicting no change between like cases. HSE06's isotropic hyperfine couplings were a median of 22% from 9 measured ones. That missed our marks, but beat predicting no change between like cases. This stack's HSE06 barrier for holes from amorphous Si₃N₄ into GaN, at its (0001) face, is 0.10 eV (23%) over the median of 4 laboratories' measurements, which span 1.6 eV. This stack's HSE06 barrier for holes from GaN into amorphous Si₃N₄, at its (000-1) face, is 0.51 eV (11% of the latter layer's calculated gap) under the median of 2 laboratories' measurements. At the nitride's K centre (a dangling bond on Si with three N behind it), HSE06 had the neutral's spin on that Si, as measured, at 6 of 6 sites, and the measured negative U at 2 of 6 sites (with no value at 1). The mean of its two levels was 1.22 eV too low (27% of the gap). This is no independent check. A 4×4 k-mesh moved r²SCAN's formation energies of seven defects by up to 0.03 eV (about 1%) in a stack on Si that is 12 Å wide, and a Si vacancy's by 0.18 eV (about 5%) in one of 11 Å. The search for forms had one round unless the method says two, and it can miss a lower one, above all in a glass. After one round, a harder search put some charge over 0.1 eV lower in r²SCAN in 18 of 70 random defects, by 0.55 eV on average (19% of those formation energies) and up to 1.3. After two, a third round did so in 8 of 50 others, by 0.47 eV on average (23% of those formation energies) and up to 1.0. A state with fewer than two unpaired electrons had our DFT code's light search for lower electronic states, and its standard one lowered none of 180 such states. In 139 defects, VASP's r²SCAN levels on the same structures differed by 0.02 eV on average (0.8% of the first layer's HSE06 gap). In 73 cases drawn at random, a wider search from another seed found a passivated form over 0.1 eV lower in r²SCAN for 21, by up to 3.44 eV (74% of its binding energy). In 69 cases, VASP's r²SCAN binding energy on the same structures differed by 0.03 eV on average (0.5%).", "notes": ["The stack was built round an H atom at this site, so a larger passivant may have less room than one that was there as the insulator grew.", "In each charge the search preferred forms in which the passivant stays as a cap on that atom. One with other bonds can be lower.", "In HSE06's charge −1 the passivant has left the defect's own atoms, and bonds to Si216.", "In HSE06's charge −2 the passivant has left the defect's own atoms, and bonds to Si216.", "The lone interstitial: In HSE06's charge +1 it brings the new bonds N5–Ga50, Ga50–F293 and N65–F293. In HSE06's charge −1 it brings the new bonds Ga50–F293, Ga51–F293 and Ga56–F293.", "Where a charge has rebonded, that goes into its binding and reaction energies too.", "In HSE06 the valence band of amorphous Si₃N₄ reaches into the gap of GaN, to 0.28 eV, so a level or a Fermi level under that lies in that band.", "With the passivant: In HSE06's charge −1 and −2 every held start rebonded, so that the defect left the site at which it was made, or spread into the glass. A level to a charge that stayed includes that rearrangement, which needn't be undone when the carrier returns.", "With the passivant: In r²SCAN charge 0 lies 0.47 eV lower, by its relaxation alone, once the defect has moved to a site nearby, which isn't counted here.", "With the passivant: In charge −1 it lies 0.3 Å into the amorphous Si₃N₄ from interface 2, the N face, (000-1), of GaN under Si₃N₄.", "With the passivant: In charge −2 it lies 0.4 Å into the amorphous Si₃N₄ from interface 2, the N face, (000-1), of GaN under Si₃N₄."], "conventions": "Edges, levels and orbitals count from each functional's own valence edge of GaN, where that layer comes nearest to the bare defect, though a lone interstitial inside that layer counts from the edge at its own place. A built-in field makes that edge vary with depth, which moves any energy that changes the charge. A binding energy is what it takes to remove the passivant, and a reaction energy is negative where passivation gives energy off. An energy at an edge or at mid-gap has the Fermi level there in GaN, and each defect in its lowest held charge. Atoms keep their numbers in the clean stack, added ones follow those, and z runs across the layers. Each near atom is at its periodic image nearest the defect, so a bond may cross the cell's edge. An IAO charge is an atom's charge in our DFT code's intrinsic atomic orbitals.", "band_edges_eV": {"HSE06": {"GaN": {"valence": 0.0, "conduction": 3.21}, "amorphous Si₃N₄": {"conduction": 4.72}}, "HISS": {"GaN": {"valence": 0.0, "conduction": 4.06}, "amorphous Si₃N₄": {"valence": 0.21, "conduction": 5.49}}, "TASK": {"GaN": {"valence": 0.0, "conduction": 3.11}, "amorphous Si₃N₄": {"valence": 0.36, "conduction": 4.87}}, "r²SCAN": {"GaN": {"valence": 0.0, "conduction": 2.36}, "amorphous Si₃N₄": {"valence": 0.37, "conduction": 3.92}}, "G₀W₀ from HSE06, in the bulk crystal, on HSE06's scale, with no like correction to the defect's levels": {"known_error": "G₀W₀'s edges aren't shown to be better than the hybrids'. It has no vertex terms or vibrations, its gap of Si is 1.41 eV, or 26% over the 1.12 measured at room temperature, and a start from r²SCAN made seven crystals' gaps 6 to 15% narrower.", "GaN": {"valence": -0.8, "conduction": 3.11}}}, "binding_energy_eV": {"against a free F atom": {"with both in charge 0": {"HSE06": 2.71, "HISS": 2.64, "r²SCAN": 2.79}, "with both in charge −1": {"HSE06": 2.99, "HISS": 3.16, "r²SCAN": 3.31}, "at the valence edge": {"HSE06": 2.71, "HISS": 2.64, "r²SCAN": 2.79}, "at mid-gap": {"HSE06": 3.01, "HISS": 3.16, "r²SCAN": 3.4}, "at the conduction edge": {"HSE06": 4.62, "HISS": 5.18, "r²SCAN": 4.58}}, "against interstitial F, as found at one place 4.9 Å into the GaN": {"at the valence edge, where HSE06 gives that the charge +1": {"HSE06": 1.83, "r²SCAN": 2.28}, "at mid-gap, where HSE06 gives that the charge −1": {"HSE06": 2.75, "r²SCAN": 2.62}, "at the conduction edge, where HSE06 gives that the charge −1": {"HSE06": 2.75, "r²SCAN": 2.62}}}, "reaction_energy_at_mid-gap_eV": {"exchanging atoms with F₂ molecules": {"HSE06": -2.24, "HISS": -2.51, "r²SCAN": -2.54}, "from HF, giving off 1/2 H₂": {"HSE06": 0.67, "HISS": 0.53}}, "effect on the gap of GaN": {"bare, it has a deep level in the gap; with the passivant, it has a deep level in the gap, with a charge that has rebonded": ["HSE06", "HISS", "TASK", "r²SCAN"]}, "lowest_held_charges_as_the_Fermi_level_rises_through_that_gap": {"bare": {"HSE06": ["0", "−1"], "HISS": ["0", "−1"], "TASK": ["0", "−1"], "r²SCAN": ["0", "−1"]}, "passivated": {"HSE06": ["0", "−1", "−2"], "HISS": ["0", "−1", "−2"], "TASK": ["0", "−1", "−2"], "r²SCAN": ["0", "−1", "−2"]}}, "charge_transition_levels_eV": {"bare": {"0/−1": {"HSE06": 1.32, "HISS": 1.76, "TASK": 0.79, "r²SCAN": 0.84}}, "passivated": {"0/−1": {"HSE06": 1.04, "HISS": 1.24, "TASK": 0.43, "r²SCAN": 0.31}, "−1/−2": {"HSE06": 1.58, "HISS": 2.03, "TASK": 1.09, "r²SCAN": 1.09}}}, "agreement_of_the_functionals": {"spread_of_the_binding_energy_at_mid-gap": "0.39 eV, or 13% of HSE06's binding energy", "all_give_the_reaction_with_the_elements_one_sign": true}, "bare_at_mid-gap_in_HSE06": [{"charge": "−1", "net_spin_moment_mu_B": 0, "atoms": [{"atom": "N15", "bonds_angstrom": {"Ga29": 1.838, "Ga30": 1.85, "Ga22": 1.86}, "bond_angles_degrees": [111.2, 113.4, 114.5], "iao_charge": -0.93, "iao_charge_in_the_clean_stack": -0.83}], "largest_move_of_a_host_atom_angstrom": {"within 5 Å": 0.12, "beyond": 0.04}, "localised_orbitals": [{"eV": 0.89, "spin": "both", "filling": 1.0, "share_on_the_near_atoms": 0.87, "largest_shares": {"N15": 0.52, "N173": 0.11}}], "included_correction_for_periodic_images_eV": 0.11}], "passivated_in_HSE06": [{"charge": "0", "net_spin_moment_mu_B": 0, "atoms": [{"atom": "F293", "bonds_angstrom": {"N15": 1.439}, "iao_charge": -0.23}, {"atom": "N15", "bonds_angstrom": {"F293": 1.439, "Ga29": 1.952, "Ga30": 1.971, "Ga22": 1.976}, "bond_angles_degrees": [97.6, 108.5, 109.2, 111.3, 113.2, 115.4], "iao_charge": -0.4, "iao_charge_in_the_clean_stack": -0.83}], "new_bonds_angstrom": {"N15–F293": 1.44}, "largest_move_of_a_host_atom_angstrom": {"within 5 Å": 0.16, "beyond": 0.04}, "included_correction_for_periodic_images_eV": 0.0}, {"charge": "−1", "net_spin_moment_mu_B": 1, "atoms": [{"atom": "F293", "bonds_angstrom": {"Si216": 1.677}, "iao_charge": -0.57}, {"atom": "N15", "bonds_angstrom": {"Ga29": 1.902, "Ga30": 1.917, "Ga22": 1.933}, "bond_angles_degrees": [114.5, 116.2, 119.8], "iao_charge": -0.58, "iao_charge_in_the_clean_stack": -0.83}], "new_bonds_angstrom": {"Si216–F293": 1.68}, "largest_move_of_a_host_atom_angstrom": {"within 5 Å": 0.38, "beyond": 0.11}, "hirshfeld_spins": {"N15": 0.75}, "hyperfine_couplings_MHz": [{"atom": "N15", "isotope": "N-14", "isotropic": 36.1, "principal_values": [-3.1, -3.0, 114.2]}, {"atom": "Ga22", "isotope": "Ga-69", "isotropic": -87.4, "principal_values": [-89.0, -87.6, -85.5]}, {"atom": "N45", "isotope": "N-14", "isotropic": 5.4, "principal_values": [3.3, 3.3, 9.7]}, {"atom": "N173", "isotope": "N-14", "isotropic": 5.9, "principal_values": [4.0, 4.1, 9.6]}], "localised_orbitals": [{"eV": 2.15, "spin": "down", "filling": 0.0, "share_on_the_near_atoms": 0.89, "largest_shares": {"N15": 0.68}}], "included_correction_for_periodic_images_eV": 0.08}, {"charge": "−2", "net_spin_moment_mu_B": 0, "atoms": [{"atom": "F293", "bonds_angstrom": {"Si216": 1.662}, "iao_charge": -0.56}, {"atom": "N15", "bonds_angstrom": {"Ga29": 1.83, "Ga30": 1.841, "Ga22": 1.854}, "bond_angles_degrees": [112.3, 114.5, 116.0], "iao_charge": -0.93, "iao_charge_in_the_clean_stack": -0.83}], "new_bonds_angstrom": {"Si216–F293": 1.66}, "largest_move_of_a_host_atom_angstrom": {"within 5 Å": 0.4, "beyond": 0.47}, "localised_orbitals": [{"eV": 1.15, "spin": "both", "filling": 1.0, "share_on_the_near_atoms": 0.74, "largest_shares": {"N15": 0.48, "N173": 0.11}}, {"eV": 1.18, "spin": "both", "filling": 1.0, "share_on_the_near_atoms": 0.72, "largest_shares": {"N1": 0.56}}], "included_correction_for_periodic_images_eV": 0.39, "near_atoms_angstrom": {"N15": [-0.15, -0.02, 0.71], "Ga22": [1.55, 0.51, 1.2], "Ga29": [-0.57, -1.75, 1.16], "Ga30": [-1.43, 1.24, 1.12], "F293": [2.02, 0.41, -1.73], "N173": [-2.3, -0.78, -1.77], "H164": [2.95, -0.75, -0.3], "H176": [1.13, -1.27, -2.61], "N6": [2.94, -0.8, 0.72], "N1": [2.02, 2.26, 0.8], "N3": [0.79, -3.05, 0.38], "N9": [-0.99, 3.04, 0.31], "H172": [0.54, 1.16, -3.17], "N13": [-2.4, -2.31, 0.78], "N37": [1.6, 0.46, 3.25], "N44": [-0.62, -1.84, 3.18], "N45": [-1.52, 1.28, 3.17], "Ga60": [-0.19, -0.02, 3.77], "N171": [0.95, 0.54, -3.88], "Si216": [2.65, 0.59, -3.26]}}], "higher_forms_with_the_passivant": {"charge 0": {"r²SCAN": [{"eV_higher": 1.17, "net_spin_moment_mu_B": 0, "new_bonds_angstrom": {"N15–F293": 1.47, "N171–H176": 1.05, "H172–N251": 1.08}, "broken_bonds_angstrom": {"N171–H172": 1.67, "N175–H176": 1.76}}]}}, "run_times": ["r²SCAN relaxation in our DFT code, 13 runs (291 to 293 atoms): 60 to 767 s each on 16 vCPUs (AMD EPYC, AMD EPYC 9755, Intel Xeon).", "search of the defect's forms with the learned potential PET-MAD, 5 runs (291 to 293 atoms): 202 to 438 s each on 16 vCPUs (Intel Xeon).", "r²SCAN single point with a search for lower states in our DFT code, 3 runs (291 to 292 atoms): 124 to 434 s each on 16 vCPUs (AMD EPYC).", "r²SCAN rough single points on the proposed forms in our DFT code, 8 runs (291 to 293 atoms): 49 to 373 s each on 16 vCPUs (AMD EPYC, Intel Xeon, Intel Xeon 6975P-C).", "HSE06 relaxation in our DFT code (292 atoms): 520 s on 16 vCPUs (AMD EPYC).", "HSE06 single point with a search for lower states in our DFT code, 4 runs (292 to 293 atoms): 599 to 1,393 s each on 32 vCPUs (AMD EPYC, Intel Xeon).", "HSE06 relaxation in our DFT code, 3 runs (291 atoms): 24 to 36 s each on one H200.", "HSE06 single point with a search for lower states in our DFT code, 2 runs (291 atoms): 38 to 41 s each on one H200.", "HISS single point with a search for lower states in our DFT code, 2 runs (291 atoms): 54 to 61 s each on one H200.", "HISS single point with a search for lower states in our DFT code (292 atoms): 620 s on 32 vCPUs (AMD EPYC).", "TASK single point with a search for lower states in our DFT code, 3 runs (291 to 292 atoms): 135 to 373 s each on 16 vCPUs (AMD EPYC, Intel Xeon).", "r²SCAN relaxation in our DFT code, 15 runs (292 to 293 atoms): 12 to 49 s each on one H100.", "relaxations with a learned potential, and not DFT, 12 runs (292 to 293 atoms): 5 to 15 s each on one shared H100.", "r²SCAN single point with a search for lower states in our DFT code, 6 runs (292 to 293 atoms): 13 to 25 s each on one H100.", "HSE06 relaxation in our DFT code, 6 runs (292 to 293 atoms): 18 to 32 s each on one H100.", "HSE06 single point with a search for lower states in our DFT code, 3 runs (292 atoms): 39 to 48 s each on one H100.", "HISS single point with a search for lower states in our DFT code, 3 runs (292 atoms): 53 to 60 s each on one H100.", "TASK single point with a search for lower states in our DFT code, 3 runs (292 atoms): 13 to 17 s each on one H100."]}